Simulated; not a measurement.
{"formula": "Gd5Bi3", "space_group": "P6_3/mcm", "property": "magnetic ground state among collinear orders", "method": {"name": "r²SCAN+rVV10", "program": "dft", "known_error": "On compounds whose moments are Gd's in our tests, it told rightly whether a magnet has a net moment or is an antiferromagnet in 74 of 88, and gave a net moment to 14 of the 68 antiferromagnets. Its competing phases and elements may have used any of our builds. Put on one zero, their energies agreed within 0.13 meV per atom in nine of ten, but about one magnetic run in fifty ended in another state."}, "notes": ["The moments are spins alone, and a site's is that within a sphere whose radius is about 0.4 of its atom's shortest bond.", "A label such as Gd1 counts that element's sites, in the structure's order.", "The values with spin–orbit coupling rest on a further run, with no atom moved and the spins started along c. All the others leave it out."], "caution": "Some of these results are doubtful; see the notes after them.", "values": {"magnetic_order": "antiferromagnetic", "kind_of_order_is_decided_in_this_method": true, "net_moment_μB_per_formula_unit": 0.0, "site_moments_μB": {"Gd1": [7.54, -7.54], "Gd2": [7.34, -7.34], "Bi": [0.14, -0.14, 0.1, -0.1, 0.01, -0.01]}, "with_spin_orbit": {"sizes_of_spin_moments_μB": {"Gd": {"from": 7.3, "to": 7.53}}}, "without_it_on_the_same_k_points": {"sizes_of_spin_moments_μB": {"Gd": {"from": 7.32, "to": 7.55}}}, "list_of_orders": [{"order": "the ground state's order (spins opposed in none of the Gd1–Gd1 pairs at 3.22 Å, 1/6 of the Gd1–Gd2 pairs at 3.88 Å, 1/3 of the Gd2–Gd2 pairs at 3.96 Å and 2/3 at 3.99 Å)", "energy_meV_per_magnetic_atom": -12.8}, {"order": "parallel spins", "energy_meV_per_magnetic_atom": 0}, {"order": "spins opposed in none of the Gd1–Gd1 pairs at 3.22 Å, half of the Gd1–Gd2 pairs at 3.88 Å, 1/3 of the Gd2–Gd2 pairs at 3.96 Å and 2/3 at 3.99 Å", "energy_meV_per_magnetic_atom": 18.9}, {"order": "spins opposed in all of the Gd1–Gd1 pairs at 3.22 Å, half of the Gd1–Gd2 pairs at 3.88 Å, all of the Gd2–Gd2 pairs at 3.96 Å and none at 3.99 Å", "energy_meV_per_magnetic_atom": 71}]}, "structure": {"cell": {"a": 9.25, "c": 6.41}, "sites": [["Gd", "4d", "1/3", "2/3", 0], ["Gd", "6g", 0.2505, 0, 0.25], ["Bi", "6g", 0.6138, 0, 0.25]], "relaxed_in": "r²SCAN+rVV10", "starting_structure": "a calculated one from the Open Quantum Materials Database"}, "ground_state": {"method": "r²SCAN+rVV10", "program": "dft", "energy_above_hull_meV_per_atom": 0}, "notes_on_the_results": {"notes": ["By their coarse meshes of k-points, the list's energies can be several meV off.", "Spins are parallel out to 3.20 Å, and opposed in 1/6 of the Gd1–Gd2 pairs at 3.88 Å and in 1/3 of the Gd2–Gd2 pairs at 3.95 Å.", "This is the lowest state found from 11 collinear starts. The list's distances and energies, per Gd, are from rougher runs with fewer k-points, on the structure relaxed from parallel spins. With the two compared states relaxed and with the full k-points, this state lies 17.4 meV per Gd below parallel spins. The list leaves out further states, from +24 up.", "By our own fit to the orders' energies, the couplings compete. So a non-collinear order, which this search leaves out, may be lower.", "In its magnetic order, a distortion strains the crystal by up to 0.4% and shifts atoms by up to 0.09 Å, which is averaged out in the structure that is given.", "r²SCAN+rVV10 can choose the wrong magnetic order in a metal."]}}